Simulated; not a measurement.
{"series": "Responses to fields and strains: HfO2 with n Al on cation sites, n Sc on cation sites and n anion vacancies, in a cell of 32 formula units, stress-free", "what_changes": "the number n", "about": "These values are gathered from the members' own records, and the series may have further members that aren't given here. A pair of members is compared in the methods that have both. The methods disagree on it if two put it in opposite orders, each by more than any stated margin, and it's otherwise too close to tell if one is within that margin. Signs are counted likewise. A percentage is null where the mean size is within the margin. Agreement between methods doesn't show that they're right.", "quantities": [{"quantity": "the polar phase's mean static permittivity", "methods_and_checks": ["DFT, for one domain at 0 K, from structures that the learned potential PET-MAD proposed. Each functional has its own relaxations. Against measurements, the static permittivity of stress-free cells in r²SCAN+rVV10 had errors of −31 to +145% (8 values) in HfO2 and its alloys and −11 to +27% (6 values) in ZrO2 and its alloys."], "members": [{"member": "n = 0 (Hf32O64)", "r²SCAN+rVV10": 20.9, "r²SCAN": 21.6, "PBEsol": 22.3, "LDA": 21.1, "HSE06": 20.8}, {"member": "n = 1 (Hf30AlScO63)", "r²SCAN+rVV10": 20.7, "r²SCAN": 21.4, "PBEsol": 22.0, "LDA": 20.9, "HSE06": 20.7}, {"member": "n = 2 (Hf28Al2Sc2O62)", "note": "In LDA and HSE06 the polar cell lies 25 to 28% of the way from the pure phase to the tetragonal phase, so its piezoelectric constants can be far from an undistorted one's. In HSE06 the polar cell would deform if it were wholly free, so its permittivity is only that of a held cell.", "r²SCAN+rVV10": 31.0, "r²SCAN": 31.9, "PBEsol": 35.9, "LDA": 26.9}]}, {"quantity": "the polar phase's e33, in C/m²", "methods_and_checks": ["DFT, for one domain at 0 K, from structures that the learned potential PET-MAD proposed. Each functional has its own relaxations. Signs are for an axis along the polarisation, as counted from the fluorite structure. This quantity wasn't checked against measurements in HfO2 or ZrO2."], "members": [{"member": "n = 0 (Hf32O64)", "r²SCAN+rVV10": -1.4, "r²SCAN": -1.27, "PBEsol": -1.34, "LDA": -1.47, "HSE06": -1.3}, {"member": "n = 1 (Hf30AlScO63)", "r²SCAN+rVV10": -1.49, "r²SCAN": -1.39, "PBEsol": -1.45, "LDA": -1.58, "HSE06": -1.43}, {"member": "n = 2 (Hf28Al2Sc2O62)", "note": "In LDA and HSE06 the polar cell lies 25 to 28% of the way from the pure phase to the tetragonal phase, so its piezoelectric constants can be far from an undistorted one's. In HSE06 the polar cell would deform if it were wholly free.", "r²SCAN": 0.11, "PBEsol": 0.59, "LDA": -0.2}]}, {"quantity": "the polar phase's d33 with its plane clamped, in pm/V", "methods_and_checks": ["DFT, for one domain at 0 K, from structures that the learned potential PET-MAD proposed. Each functional has its own relaxations. Signs are for an axis along the polarisation, as counted from the fluorite structure. This quantity wasn't checked against measurements in HfO2 or ZrO2."], "members": [{"member": "n = 0 (Hf32O64)", "r²SCAN+rVV10": -3.42, "r²SCAN": -3.1, "PBEsol": -3.42, "LDA": -3.64, "HSE06": -3.11}, {"member": "n = 1 (Hf30AlScO63)", "r²SCAN+rVV10": -3.96, "r²SCAN": -3.68, "PBEsol": -4.01, "LDA": -4.22, "HSE06": -3.75}, {"member": "n = 2 (Hf28Al2Sc2O62)", "note": "In LDA and HSE06 the polar cell lies 25 to 28% of the way from the pure phase to the tetragonal phase, so its piezoelectric constants can be far from an undistorted one's. In HSE06 the polar cell would deform if it were wholly free. The polar phase's softest strain has a modulus of 33 GPa in r²SCAN+rVV10, 23 GPa in r²SCAN, 26 GPa in PBEsol and 48 GPa in LDA, so the constants d that involve it are uncertain.", "r²SCAN": 1.75, "PBEsol": 3.44, "LDA": -0.21}]}, {"quantity": "the tetragonal phase's mean static permittivity", "methods_and_checks": ["DFT, for one domain at 0 K, from structures that the learned potential PET-MAD proposed. Each functional has its own relaxations. Against measurements, the static permittivity of stress-free cells in r²SCAN+rVV10 had errors of −31 to +145% (8 values) in HfO2 and its alloys and −11 to +27% (6 values) in ZrO2 and its alloys."], "members": [{"member": "n = 0 (Hf32O64)", "r²SCAN+rVV10": 79.6, "r²SCAN": 122.1, "PBEsol": 85.4, "LDA": 56.2, "HSE06": 81.3}, {"member": "n = 1 (Hf30AlScO63)", "note": "In every method the tetragonal cell has distorted with the cell's own period, and only 38 to 53% of the Hf and Zr that could have eight bonds keep them. That can halve its permittivity.", "r²SCAN+rVV10": 30.5, "r²SCAN": 29.7, "PBEsol": 30.6, "LDA": 31.9, "HSE06": 27.5}, {"member": "n = 2 (Hf28Al2Sc2O62)", "note": "In every method the tetragonal cell has distorted with the cell's own period, and only 38 to 48% of the Hf and Zr that could have eight bonds keep them. That can halve its permittivity.", "r²SCAN+rVV10": 26.8, "r²SCAN": 26.5, "PBEsol": 28.0, "LDA": 27.0, "HSE06": 25.0}], "agreement": {"margin": 0.6, "all methods": {"on_each_member's_sign": {"agree": 3, "disagree": 0}, "on_each_pair's_order": {"agree": 3, "disagree": 0}}, "r²SCAN against r²SCAN+rVV10": {"on_each_member's_sign": {"agree": 3, "disagree": 0}, "on_each_pair's_order": {"agree": 3, "disagree": 0}, "mean_difference": 13.8, "mean_absolute_difference_as_percent_of_the_mean_size": 31.8, "mean_absolute_difference_in_changes_between_members_as_percent_of_their_mean_size": 82.0}, "PBEsol against r²SCAN+rVV10": {"on_each_member's_sign": {"agree": 3, "disagree": 0}, "on_each_pair's_order": {"agree": 3, "disagree": 0}, "mean_difference": 2.37, "mean_absolute_difference_as_percent_of_the_mean_size": 5.2, "mean_absolute_difference_in_changes_between_members_as_percent_of_their_mean_size": 10.8}, "LDA against r²SCAN+rVV10": {"on_each_member's_sign": {"agree": 3, "disagree": 0}, "on_each_pair's_order": {"agree": 3, "disagree": 0}, "mean_difference": -7.27, "mean_absolute_difference_as_percent_of_the_mean_size": 18.3, "mean_absolute_difference_in_changes_between_members_as_percent_of_their_mean_size": 47.0}, "HSE06 against r²SCAN+rVV10": {"on_each_member's_sign": {"agree": 3, "disagree": 0}, "on_each_pair's_order": {"agree": 3, "disagree": 0}, "mean_difference": -1.03, "mean_absolute_difference_as_percent_of_the_mean_size": 4.7, "mean_absolute_difference_in_changes_between_members_as_percent_of_their_mean_size": 8.9}}}, {"quantity": "the monoclinic phase's mean static permittivity", "methods_and_checks": ["DFT, for one domain at 0 K, from structures that the learned potential PET-MAD proposed. Each functional has its own relaxations. Against measurements, the static permittivity of stress-free cells in r²SCAN+rVV10 had errors of −31 to +145% (8 values) in HfO2 and its alloys and −11 to +27% (6 values) in ZrO2 and its alloys."], "members": [{"member": "n = 0 (Hf32O64)", "r²SCAN+rVV10": 17.3, "r²SCAN": 17.6, "PBEsol": 18.2, "LDA": 17.5, "HSE06": 17.0}, {"member": "n = 1 (Hf30AlScO63)", "r²SCAN+rVV10": 17.2, "r²SCAN": 17.6, "PBEsol": 18.5, "LDA": 17.5, "HSE06": 17.0}, {"member": "n = 2 (Hf28Al2Sc2O62)", "r²SCAN+rVV10": 17.4, "r²SCAN": 18.0, "PBEsol": 18.3, "LDA": 17.3, "HSE06": 17.6}], "agreement": {"margin": 0.2, "all methods": {"on_each_member's_sign": {"agree": 3, "disagree": 0}, "on_each_pair's_order": {"agree": 0, "disagree": 0, "too_close_to_tell": 3}}, "r²SCAN against r²SCAN+rVV10": {"on_each_member's_sign": {"agree": 3, "disagree": 0}, "on_each_pair's_order": {"agree": 0, "disagree": 0, "too_close_to_tell": 3}, "mean_difference": 0.433, "mean_absolute_difference_as_percent_of_the_mean_size": 2.5, "mean_absolute_difference_in_changes_between_members_as_percent_of_their_mean_size": null}, "PBEsol against r²SCAN+rVV10": {"on_each_member's_sign": {"agree": 3, "disagree": 0}, "on_each_pair's_order": {"agree": 0, "disagree": 0, "too_close_to_tell": 3}, "mean_difference": 1.03, "mean_absolute_difference_as_percent_of_the_mean_size": 6.0, "mean_absolute_difference_in_changes_between_members_as_percent_of_their_mean_size": null}, "LDA against r²SCAN+rVV10": {"on_each_member's_sign": {"agree": 3, "disagree": 0}, "on_each_pair's_order": {"agree": 0, "disagree": 0, "too_close_to_tell": 3}, "mean_difference": 0.133, "mean_absolute_difference_as_percent_of_the_mean_size": 1.2, "mean_absolute_difference_in_changes_between_members_as_percent_of_their_mean_size": null}, "HSE06 against r²SCAN+rVV10": {"on_each_member's_sign": {"agree": 3, "disagree": 0}, "on_each_pair's_order": {"agree": 0, "disagree": 0, "too_close_to_tell": 3}, "mean_difference": -0.1, "mean_absolute_difference_as_percent_of_the_mean_size": 1.3, "mean_absolute_difference_in_changes_between_members_as_percent_of_their_mean_size": null}}}]}